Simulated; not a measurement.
{"formula": "K2Mg2AsP", "space_group": "P4mm", "property": "point defect", "of": {"defect": "Co on Mg's site"}, "method": {"name": "r²SCAN+rVV10 supercell at one k-point, searched from several starting structures in PBEsol, corrected for its size, and set against HSE06's band edges", "program": "VASP 6.6.1, with our DFT code for the band edges and the permittivity, and pydefect 0.10.1 for the correction", "known_error": "Twenty-nine levels of Ti to Cu, nearly all in tetrahedral semiconductors, were 0.2 eV from measured ones on average, but both in gaps of over 3.5 eV were 0.8 too high; formation energies were 0.5 eV off for Schottky and Frenkel pairs, nearly all in halides, and a like calculation of neutral oxygen vacancies was 0.8 eV off."}, "notes": ["Charges from +3 to −3 were calculated, in a supercell of 48 atoms whose images lie 11.8 Å apart. There, at one mean-value k-point, away from Γ, VASP relaxed 38 defect structures with PBEsol, and then, with r²SCAN+rVV10, the best at each charge that the defect held. A relaxation stops, often at its first step in the second functional, once it is predicted to gain under 4 meV more in the first or 8 meV in the second, and that gain is counted. One that runs out of steps may have up to 50 meV left. The size correction (after Kumagai and Oba) uses a static permittivity of 8.2 to 11.2 by axis.", "Only the nearest neighbours are listed, so longer bonds may be left out.", "The remaining notes are on the crystal's structure and ground state.", "The gap in r²SCAN+rVV10 is typically 20 to 30% too narrow, by our tests."], "caution": "Some of these results are doubtful; see the notes after them.", "values": {"host_band_gap_eV": 2.27, "stable_charges": [1, 0, -1], "transition_levels": [{"charges": "+1/0", "above_valence_band_eV": 0.31, "below_conduction_band_eV": 1.96}, {"charges": "0/-1", "above_valence_band_eV": 1.71, "below_conduction_band_eV": 0.56}], "formation_energy_with_fermi_level_at_valence_band_top_eV": {"+3": 1.48, "+2": 0.97, "+1": 0.8, "0": 1.11, "-1": 2.82}, "formation_energy_with_fermi_level_in_mid_gap_eV": 1.11, "growth_for_these_energies": {"favours_the_defect": "most", "chemical_potentials_from_elements_at_0_K_eV": {"Co": -0.01, "Mg": -0.95}, "in_equilibrium_with": ["solid KMgAs from the Materials Project", "solid KMgP from the Materials Project", "solid K₃As from the Materials Project", "solid Co₂P (structure by analogy)", "solid KCo₂P₂ from the Materials Project"]}, "unpaired_electrons": {"+1": null, "0": 3, "-1": 2}, "capture_of_a_carrier": {"charge_before": -1, "captures": "hole", "zero_phonon_line_eV": 1.71, "relaxation_energy_eV": 0.33, "mean_phonon_energy_meV": 26, "huang_rhys_factor": 12.7, "classical_barrier_to_nonradiative_capture_eV": 1.42, "emission_peak_if_radiative_eV": 1.38, "emission_width_at_300_K_eV": 0.32}}, "structure": {"cell": {"a": 4.481, "c": 7.607}, "sites": [["K", "1a", 0, 0, 0], ["K", "1b", 0.5, 0.5, 0.2791], ["Mg", "2c", 0.5, 0, 0.645], ["As", "1a", 0, 0, 0.4495], ["P", "1b", 0.5, 0.5, 0.8278]], "relaxed_in": "r²SCAN+rVV10", "starting_structure": "a calculated one from the Open Quantum Materials Database"}, "ground_state": {"method": "r²SCAN+rVV10", "program": "our DFT code", "energy_above_hull_meV_per_atom": 2, "magnetic_order": "none"}, "notes_on_the_results": {"notes": ["Aligned by the mean electrostatic potential, HSE06's valence-band top lies 0.25 eV below r²SCAN+rVV10's, and its conduction-band bottom level with r²SCAN+rVV10's, whose gap is 2.03 eV with the supercell's settings. Unless it is said below, a deep level stays put while those edges move, so its depth changes by that edge's shift.", "At a charge of +1, with four unpaired electrons and 78% of the atoms' spin on one Co, it has 2 P at 2.41 Å, 2 As at 2.57 Å and 4 Mg at 3.18 Å, where Mg had 2 P at 2.64 Å, 2 As at 2.69 Å and 4 Mg at 3.17 Å. At a charge of 0, with three unpaired electrons and 90% of the atoms' spin on one Co, it has 2 P at 2.49 Å, 2 As at 2.63 Å and 4 Mg at 3.13 Å, where Mg had 2 P at 2.64 Å, 2 As at 2.69 Å and 4 Mg at 3.17 Å. At a charge of −1, with two unpaired electrons and 97% of the atoms' spin on one Co, it has 2 P at 2.51 Å, 2 As at 2.78 Å and 4 Mg at 3.07 Å, where Mg had 2 P at 2.64 Å, 2 As at 2.69 Å and 4 Mg at 3.17 Å.", "These energies put the crystal 2 meV per atom above its competing phases of other formulas, which is within the functional's error, so it is taken as level with them, which narrows the chemical potentials' range or fixes them.", "At a charge of −1 the defect can capture a hole from the valence-band top, which frees 1.71 eV. The atoms then move, by 1.9 amu^½ Å in mass-weighted distance, and give 0.33 eV to phonons, so the emission peaks at 1.38 eV. Of that relaxation, 0.15 eV is the correction for the cell's size, mostly for the ions' polarisation beyond it. The motion and its forces are only those within the cell. By the forces that set off that motion, the phonons' mean energy is 26 meV, and so the Huang–Rhys factor is 13. That makes the band 0.22 eV wide at half its height in the cold, and 0.32 eV at 300 K. The two states' parabolas cross 1.4 eV up, which is the classical barrier to capture without light. Any error in HSE06's gap passes into these energies. Stiff modes rule the phonons' mean energy, so the Huang–Rhys factor is a lower bound. This isn't the light of a transition within Co's own d or f shells, which wasn't calculated. In our tests in GaN, this method's emission peaks were 0.15 to 0.9 eV too low.", "Where Co has a partly filled d or f shell, its levels are less sure, since r²SCAN misplaces such a shell. The spin isn't settled, since with two unpaired electrons the charge of +1 lies only about 0.05 eV higher than with four.", "With the Fermi level at the valence-band top, the formation energy is 6.13 eV at a charge of −2 and 9.82 eV at −3. By these runs those charges are never stable, and in a larger cell the defect may not keep them."]}, "run_times": {"this_property": ["Our DFT code, r²SCAN single point, 2 runs (6 atoms): 7 s (75 k-points) and 12 s (294 k-points) on 4 vCPUs (Intel Xeon).", "Our DFT code, r²SCAN single point with band energies, 3 runs (6 atoms): from 5 s (128 k-points, bands at 4 k-points) to 18 s (75 k-points, bands at 64 k-points) on 4 vCPUs, summing to 29 s.", "Our DFT code, HSE06 single point with band energies (6 atoms, 75 k-points, bands at 2 k-points): 14 s on 16 vCPUs (AMD EPYC).", "Our DFT code, r²SCAN DFPT Γ-point phonons, permittivity and Born charges with their ground state (6 atoms, 100 k-points, further k-points of its own for the field's response): 39 s on 4 vCPUs (AMD EPYC).", "pydefect, finite-size charge corrections, 45 runs: 2 to 3 s each on 4 vCPUs (AMD EPYC), summing to 1.7 min.", "Its runs, timed or not, include those on the perfect crystal, and any on an element, but not those behind its hull of competing phases."]}}